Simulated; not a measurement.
{"formula": "Sr3Ga2Sn3", "space_group": "Cmcm", "property": "optical response and colour of a metal", "method": {"name": "r²SCAN", "program": "dft", "known_error": "In our tests on 21 metals, its reflectance near 633 nm missed the measured one by 4 percentage points in the median, but by 19 to 28 in copper, TiN and AuAl₂, and in an earlier test by 38 in VN."}, "notes": ["The spectrum is that of independent particles, without local fields or spin–orbit coupling. The free electrons' damping isn't calculated, but taken as 0.1 eV. The transitions between bands are smeared by 0.1 eV, and their lifetimes, which would smooth peaks and dips, are left out.", "A reflectance is a flat surface's at normal incidence, and the colour is that of its mirror reflection in daylight. They and ε are means over polarisations. The film is free-standing and has that mean ε, and the sunlight is AM1.5G. The sphere is far smaller than the wavelength, and a value for a range is a mean over photon energy.", "The lowest plasmon is taken as the first energy at which ε₁ rises through zero with an ε₂ under 2, or under 5 if that zero is sharp. The strongest peak of energy loss can lie far higher. Over 8 eV ε₁ often grazes zero, so the plasmon can be many eV wide, and another zero could have counted. Its energy hasn't been tested against measurement."], "structure": {"cell": {"a": 4.755, "b": 12.261, "c": 16.064}, "sites": [["Sr", "4c", 0, 0.1607, 0.25], ["Sr", "8f", 0, 0.4323, 0.1078], ["Ga", "8f", 0, 0.2605, 0.6017], ["Sn", "4c", 0, 0.8682, 0.25], ["Sn", "8f", 0, 0.1367, 0.0467]], "relaxed_in": "r²SCAN", "starting_structure": "a calculated one from the Alexandria database"}, "values": {"unscreened_plasma_energy_of_free_electrons_eV": 2.0, "least_unscreened_plasma_energy_over_polarisations_eV": 1.55, "polarisation_of_plasmon_and_onset": "along a", "lowest_plasmon_eV": 11.94, "interband_onset_eV": null, "reflectance_percent": {"450 nm": 56, "550 nm": 53, "633 nm": 49, "650 nm": 49}, "permittivity_at_633_nm": {"ε1": 10, "ε2": 20}, "interband_ε2": {"0.5 eV": 44, "0.75 eV": 29, "1 eV": 24, "1.25 eV": 19, "1.5 eV": 17, "2 eV": 21, "3 eV": 17, "5 eV": 5.1}, "colour_CIELAB": {"L*": 78, "a*": -1, "b*": -3, "C*": 3}, "sunlight_absorbed_by_an_opaque_piece_percent": 48, "daylight_through_a_10_nm_film_percent": 20, "width_of_hyperbolic_range_eV": 0.0, "absorption_of_a_small_sphere_in_water_um2_per_um3": {"400 to 700 nm": 12, "700 to 1350 nm": 5.5}, "mean_interband_ε2_from_800_to_2500_nm": 25}, "ground_state": {"method": "r²SCAN", "program": "dft", "energy_above_hull_meV_per_atom": 83, "magnetic_order": "none"}, "notes_on_the_results": {"notes": ["The free electrons' plasma energy is 2.00 eV (2.2 along a, 1.6 along b and 2.2 along c). The plasmon is given for light polarised along a, where the crystal conducts best. That polarisation's ε₁ first rises through zero at 0.95 eV, but with an ε₂ of 23 that is too damped to count as a plasmon. The lowest zero that is sharp, or has little loss, is the plasmon at 11.94 eV.", "Up to 8 eV, the mean ε₂ of the transitions between bands has a local peak of 23 at 2.2 eV. For light polarised along a, the ε₂ of the transitions between bands is already over 1 at 0.3 eV, the lowest energy that is looked at, so no onset is given. A clear window, in which it stays under 1 just above the plasmon, is looked for only where the plasmon lies under 5 eV.", "At 633 nm, depending on the polarisation, it reflects 49% along a, 46% along b and 53% along c, a contrast of 8 points by the unrounded values.", "The absorption of a small sphere of it in water has no strong, clear peak between 0.5 and 5 eV, but rises to 107 μm² per μm³ by 5 eV. The sphere's plasmon needs ε₁ near −3.5 and a small ε₂.", "From 0.38 eV to 0.94 eV, ε₁ is negative for one polarisation and positive for another, and that is the widest of several such stretches. But to count as hyperbolic it has to be larger in size than ε₂ in both, and no such range is 0.05 eV wide. Within that stretch it comes nearest at 0.72 eV, where ε is −5.5 + 35i along a, 4.8 + 28i along b and 5.5 + 31i along c."]}, "run_times": {"this_property": ["r²SCAN single point with independent-particle optics (16 atoms, 180 k-points, 257 bands, k·p interpolation between the k-points): 1.8 min on 16 vCPUs (Intel Xeon)."]}}